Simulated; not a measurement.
{"series": "Ions by the loss of X from WCl2X2, in the gas", "what_changes": "the ligand X", "about": "These values are gathered from the members' own records, and the series may have further members that aren't given here. A pair of members is compared in the methods that have both. The methods disagree on it if two put it in opposite orders, each by more than any stated margin, and it's otherwise too close to tell if one is within that margin. Signs are counted likewise. A percentage is null where the mean size is within the margin. Agreement between methods doesn't show that they're right.", "quantities": [{"quantity": "the threshold at 0 K of dissociative attachment, with the electron on what is lost, in eV", "methods_and_checks": ["A threshold is the least energy that an electron has to bring for the parts at rest, with no barrier or resonance calculated, and a negative one means that the step gives out energy. Single points in PySCF, in a triple-zeta basis with diffuse functions (quadruple zeta for CCSD(T)), on ωB97X-D3(BJ) structures, with a shared spin–orbit shift and, unless the value is vertical, zero-point energy. A member may never have been made. Each ion has the lowest form that any start reached. Other isomers weren't searched for, and may lie lower. Thresholds of attachment aren't checked against measurements."], "members": [{"member": "e⁻ + WH2Cl2 → WHCl2 + H⁻ (X = H)", "ωB97M-V": 2.16, "PBE0-D3(BJ)": 2.23, "r²SCAN-D4": 2.29, "B2GP-PLYP-D3(BJ)": 2.37, "CCSD(T)": 2.14}, {"member": "e⁻ + WF2Cl2 → WFCl2 + F⁻ (X = F)", "ωB97M-V": 1.69, "PBE0-D3(BJ)": 1.7, "r²SCAN-D4": 1.88, "B2GP-PLYP-D3(BJ)": 1.68, "CCSD(T)": 1.59}, {"member": "e⁻ + WCl2Br2 → WCl2Br + Br⁻ (X = Br)", "ωB97M-V": -0.11, "PBE0-D3(BJ)": 0.01, "r²SCAN-D4": 0.13, "B2GP-PLYP-D3(BJ)": 0.17, "CCSD(T)": -0.11}], "agreement": {"margin": 0.05, "all methods": {"on_each_member's_sign": {"agree": 2, "disagree": 1}, "on_each_pair's_order": {"agree": 3, "disagree": 0}}, "PBE0-D3(BJ) against ωB97M-V": {"on_each_member's_sign": {"agree": 2, "disagree": 0, "too_close_to_tell": 1}, "on_each_pair's_order": {"agree": 3, "disagree": 0}, "mean_difference": 0.0667, "mean_absolute_difference_as_percent_of_the_mean_size": 5.1, "mean_absolute_difference_in_changes_between_members_as_percent_of_their_mean_size": 4.8}, "r²SCAN-D4 against ωB97M-V": {"on_each_member's_sign": {"agree": 2, "disagree": 1}, "on_each_pair's_order": {"agree": 3, "disagree": 0}, "mean_difference": 0.187, "mean_absolute_difference_as_percent_of_the_mean_size": 14.1, "mean_absolute_difference_in_changes_between_members_as_percent_of_their_mean_size": 4.8}, "B2GP-PLYP-D3(BJ) against ωB97M-V": {"on_each_member's_sign": {"agree": 2, "disagree": 1}, "on_each_pair's_order": {"agree": 3, "disagree": 0}, "mean_difference": 0.16, "mean_absolute_difference_as_percent_of_the_mean_size": 12.6, "mean_absolute_difference_in_changes_between_members_as_percent_of_their_mean_size": 12.8}, "CCSD(T) against ωB97M-V": {"on_each_member's_sign": {"agree": 3, "disagree": 0}, "on_each_pair's_order": {"agree": 3, "disagree": 0}, "mean_difference": -0.04, "mean_absolute_difference_as_percent_of_the_mean_size": 3.0, "mean_absolute_difference_in_changes_between_members_as_percent_of_their_mean_size": 4.4}}}, {"quantity": "the threshold at 0 K of dissociative ionisation, in eV", "methods_and_checks": ["A threshold is the least energy that an electron has to bring for the parts at rest, with no barrier or resonance calculated, and a negative one means that the step gives out energy. Single points in PySCF, in a triple-zeta basis with diffuse functions (quadruple zeta for CCSD(T)), on ωB97X-D3(BJ) structures, with a shared spin–orbit shift and, unless the value is vertical, zero-point energy. A member may never have been made. Each ion has the lowest form that any start reached. Other isomers weren't searched for, and may lie lower. The check that follows covers only the members that are marked as within it. On 16 measured thresholds of dissociative ionisation (of halomethanes, three hydrides and three carbonyls), ωB97M-V is off by a mean of 0.25 eV (2.1%), which passes the limit of 3% that was set beforehand, as do its trends."], "members": [{"member": "e⁻ + WH2Cl2 → WHCl2⁺ + H + 2 e⁻ (X = H)", "ωB97M-V": 11.09, "PBE0-D3(BJ)": 10.94, "r²SCAN-D4": 10.97, "B2GP-PLYP-D3(BJ)": 10.91, "CCSD(T)": 10.97}, {"member": "e⁻ + WF2Cl2 → WFCl2⁺ + F + 2 e⁻ (X = F)", "note": "The singlet of WFCl2⁺ lies too close to its triplet to be sure of its spin.", "ωB97M-V": 13.37, "PBE0-D3(BJ)": 13.2, "r²SCAN-D4": 13.29, "B2GP-PLYP-D3(BJ)": 13.24, "CCSD(T)": 13.26}, {"member": "e⁻ + WCl2Br2 → WCl2Br⁺ + Br + 2 e⁻ (X = Br)", "note": "The singlet of WCl2Br⁺ lies too close to its triplet to be sure of its spin.", "ωB97M-V": 11.34, "PBE0-D3(BJ)": 11.4, "r²SCAN-D4": 11.42, "B2GP-PLYP-D3(BJ)": 11.42, "CCSD(T)": 11.3}], "agreement": {"margin": 0.05, "all methods": {"on_each_member's_sign": {"agree": 3, "disagree": 0}, "on_each_pair's_order": {"agree": 3, "disagree": 0}}, "PBE0-D3(BJ) against ωB97M-V": {"on_each_member's_sign": {"agree": 3, "disagree": 0}, "on_each_pair's_order": {"agree": 3, "disagree": 0}, "mean_difference": -0.0867, "mean_absolute_difference_as_percent_of_the_mean_size": 1.1, "mean_absolute_difference_in_changes_between_members_as_percent_of_their_mean_size": 10.1}, "r²SCAN-D4 against ωB97M-V": {"on_each_member's_sign": {"agree": 3, "disagree": 0}, "on_each_pair's_order": {"agree": 3, "disagree": 0}, "mean_difference": -0.04, "mean_absolute_difference_as_percent_of_the_mean_size": 0.8, "mean_absolute_difference_in_changes_between_members_as_percent_of_their_mean_size": 8.8}, "B2GP-PLYP-D3(BJ) against ωB97M-V": {"on_each_member's_sign": {"agree": 3, "disagree": 0}, "on_each_pair's_order": {"agree": 3, "disagree": 0}, "mean_difference": -0.0767, "mean_absolute_difference_as_percent_of_the_mean_size": 1.1, "mean_absolute_difference_in_changes_between_members_as_percent_of_their_mean_size": 11.4}, "CCSD(T) against ωB97M-V": {"on_each_member's_sign": {"agree": 3, "disagree": 0}, "on_each_pair's_order": {"agree": 3, "disagree": 0}, "mean_difference": -0.09, "mean_absolute_difference_as_percent_of_the_mean_size": 0.8, "mean_absolute_difference_in_changes_between_members_as_percent_of_their_mean_size": 3.5}}}, {"quantity": "the threshold at 0 K of dissociative attachment, with the electron on what remains, in eV", "methods_and_checks": ["A threshold is the least energy that an electron has to bring for the parts at rest, with no barrier or resonance calculated, and a negative one means that the step gives out energy. Single points in PySCF, in a triple-zeta basis with diffuse functions (quadruple zeta for CCSD(T)), on ωB97X-D3(BJ) structures, with a shared spin–orbit shift and, unless the value is vertical, zero-point energy. A member may never have been made. Each ion has the lowest form that any start reached. Other isomers weren't searched for, and may lie lower. Thresholds of attachment aren't checked against measurements."], "members": [{"member": "e⁻ + WH2Cl2 → WHCl2⁻ + H (X = H)", "ωB97M-V": 1.13, "PBE0-D3(BJ)": 1.04, "r²SCAN-D4": 1.22, "B2GP-PLYP-D3(BJ)": 1.17, "CCSD(T)": 1.05}, {"member": "e⁻ + WF2Cl2 → WFCl2⁻ + F (X = F)", "note": "The triplet of WFCl2⁻ lies too close to its quintet to be sure of its spin.", "ωB97M-V": 3.54, "PBE0-D3(BJ)": 3.46, "r²SCAN-D4": 3.74, "B2GP-PLYP-D3(BJ)": 3.61, "CCSD(T)": 3.42}, {"member": "e⁻ + WCl2Br2 → WCl2Br⁻ + Br (X = Br)", "ωB97M-V": 1.17, "PBE0-D3(BJ)": 1.4, "r²SCAN-D4": 1.64, "B2GP-PLYP-D3(BJ)": 1.58, "CCSD(T)": 1.21}], "agreement": {"margin": 0.05, "all methods": {"on_each_member's_sign": {"agree": 3, "disagree": 0}, "on_each_pair's_order": {"agree": 2, "disagree": 0, "too_close_to_tell": 1}}, "PBE0-D3(BJ) against ωB97M-V": {"on_each_member's_sign": {"agree": 3, "disagree": 0}, "on_each_pair's_order": {"agree": 2, "disagree": 0, "too_close_to_tell": 1}, "mean_difference": 0.02, "mean_absolute_difference_as_percent_of_the_mean_size": 6.8, "mean_absolute_difference_in_changes_between_members_as_percent_of_their_mean_size": 13.3}, "r²SCAN-D4 against ωB97M-V": {"on_each_member's_sign": {"agree": 3, "disagree": 0}, "on_each_pair's_order": {"agree": 2, "disagree": 0, "too_close_to_tell": 1}, "mean_difference": 0.253, "mean_absolute_difference_as_percent_of_the_mean_size": 13.0, "mean_absolute_difference_in_changes_between_members_as_percent_of_their_mean_size": 15.8}, "B2GP-PLYP-D3(BJ) against ωB97M-V": {"on_each_member's_sign": {"agree": 3, "disagree": 0}, "on_each_pair's_order": {"agree": 2, "disagree": 0, "too_close_to_tell": 1}, "mean_difference": 0.173, "mean_absolute_difference_as_percent_of_the_mean_size": 8.9, "mean_absolute_difference_in_changes_between_members_as_percent_of_their_mean_size": 15.4}, "CCSD(T) against ωB97M-V": {"on_each_member's_sign": {"agree": 3, "disagree": 0}, "on_each_pair's_order": {"agree": 2, "disagree": 0, "too_close_to_tell": 1}, "mean_difference": -0.0533, "mean_absolute_difference_as_percent_of_the_mean_size": 4.1, "mean_absolute_difference_in_changes_between_members_as_percent_of_their_mean_size": 6.6}}}]}